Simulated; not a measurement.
{"formula": "Sc2S3", "space_group": "C2/m", "property": "point defect", "of": {"defect": "Zr on Sc's site", "site": ["Sc", "4g", 0, 0.3328, 0]}, "method": {"name": "r²SCAN supercell at one k-point, searched from several starting structures in PBEsol, corrected for its size, and set against HSE06's band edges", "program": "VASP 6.6.1, with our DFT code for the band edges and the permittivity, and pydefect 0.10.1 for the correction"}, "notes": ["Only the nearest neighbours are listed, so longer bonds may be left out.", "The remaining notes are on the crystal's structure and ground state.", "The gap in r²SCAN is typically 20 to 30% too narrow, by our tests."], "caution": "Some of these results are doubtful; see the notes after them.", "values": {"host_band_gap_eV": 1.92, "stable_charges": [1, 0], "transition_levels": [{"charges": "+1/0", "above_valence_band_eV": 1.9, "below_conduction_band_eV": 0.01, "kind": "shallow donor"}], "formation_energy_with_fermi_level_at_valence_band_top_eV": {"+1": -1.61, "0": 0.29}, "formation_energy_with_fermi_level_in_mid_gap_eV": -0.65, "growth_for_these_energies": {"favours_the_defect": "most", "chemical_potentials_from_elements_at_0_K_eV": {"Zr": -1.88, "Sc": -2.69}, "in_equilibrium_with": ["solid Zr₂S₃ (structure by analogy)"]}}, "structure": {"cell": {"a": 6.404, "b": 11.076, "c": 6.37, "beta": 109.55}, "sites": [["Sc", "2a", 0, 0, 0], ["Sc", "2d", 0, 0.5, 0.5], ["Sc", "4g", 0, 0.3328, 0], ["S", "4i", 0.2622, 0, 0.7556], ["S", "8j", 0.2487, 0.338, 0.7595]], "relaxed_in": "r²SCAN", "starting_structure": "a calculated one from the Materials Project"}, "ground_state": {"method": "r²SCAN", "program": "our DFT code", "energy_above_hull_meV_per_atom": 0, "magnetic_order": "none"}, "notes_on_the_results": {"notes": ["Charges from +1 to −1 were calculated, in a supercell of 50 atoms whose images lie 10.4 Å apart. There, at one mean-value k-point, away from Γ, VASP relaxed 13 defect structures with PBEsol, and then, with r²SCAN, the best at each charge that the defect held. A relaxation stops, often at its first step in the second functional, once it is predicted to gain under 4 meV more in the first or 8 meV in the second, and that gain is counted. One that runs out of steps may have up to 50 meV left. The size correction (after Kumagai and Oba) uses a static permittivity of 20 to 22 by axis. Of three sites it is on the one that is lowest at a charge of +1, by 0.05 and 0.07 eV in PBEsol. Its other charges were started only there, and on another site its levels may differ.", "Aligned by the mean electrostatic potential, HSE06's valence-band top lies 0.30 eV below r²SCAN's, and its conduction-band bottom 0.29 eV above r²SCAN's, whose gap is 1.33 eV with the supercell's settings. Unless it is said below, a deep level stays put while those edges move, so its depth changes by that edge's shift.", "The level (+1/0) is shallow: no deeper state of its electron was found by a search that began in PBEsol, and a hydrogen-like model with a calculated band mass of 0.47 free-electron masses binds it by roughly 0.015 eV.", "At a charge of +1, it has 6 S at 2.55 to 2.58 Å, where Sc had 6 S at 2.55 to 2.62 Å.", "Where Zr has a partly filled d or f shell, its levels are less sure, since r²SCAN misplaces such a shell. At a charge of −1 the extra electrons spread widely from each of the search's usual starting structures that settled in PBEsol, whose conduction band lies too low. So four distorted starting structures were relaxed again at a k-point where that band lies 0.41 eV higher. None gave a settled structure with those electrons localised in the gap. A DX centre isn't ruled out.", "With the Fermi level at the valence-band top, the formation energy is 2.52 eV at a charge of −1. By these runs that charge is never stable, and in a larger cell the defect may not keep it.", "With the Fermi level less than 1.61 eV above the valence-band top its energy is below zero, so it would form until it had pushed the Fermi level back.", "Another form of this crystal is 4 meV per atom lower, so this one may be unstable to a distortion that this supercell can't hold."], "on_the_method": {"known_error": "Twenty donors' levels were 0.15 eV from measured ones on average, but the seven deeper than 0.1 eV were 0.4 off and the worst 1.4; formation energies were 0.5 eV off for Schottky and Frenkel pairs, nearly all in halides, and a like calculation of neutral oxygen vacancies was 0.8 eV off."}}, "run_times": {"this_property": ["Our DFT code, r²SCAN single point (10 atoms, 36 k-points): 8 s on 4 vCPUs (AMD EPYC).", "Our DFT code, HSE06 single point with band energies (10 atoms, 80 k-points, bands at 2 k-points): 86 s on 16 vCPUs (AMD EPYC).", "Our DFT code, r²SCAN single point with band energies (10 atoms, 100 k-points, bands at 4 k-points): 8 s on 4 vCPUs (AMD EPYC).", "Our DFT code, r²SCAN DFPT Γ-point phonons, permittivity and Born charges with their ground state (10 atoms, 80 k-points, further k-points of its own for the field's response): 44 s on 16 vCPUs (AMD EPYC).", "pydefect, finite-size charge corrections, 14 runs: 2 to 3 s each on 4 vCPUs (AMD EPYC), summing to 30 s.", "Its runs, timed or not, include those on the perfect crystal, and any on an element, but not those behind its hull of competing phases."]}}